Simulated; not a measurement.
{"formula": "Ba4O3", "space_group": "P-43m", "property": "electronic permittivity and Born charges", "method": {"name": "HSE06 perturbation theory, with the ions held, on the structure from r²SCAN+rVV10", "program": "dft", "known_error": "In our tests of HSE06 on 19 crystals without moments, the electronic permittivity was typically 2% from the measured one, and at worst 35% too low."}, "notes": ["The indices and the reflectance, at normal incidence, hold well below the gap and above the vibrations, and the polarisability is by Clausius and Mossotti's relation.", "Tensors have x along a and y in the plane of a and b, and a Born tensor is that of the atom at its site's listed position, with a row for each direction of the field.", "The structure's stability wasn't tested in HSE06."], "caution": "Some of these results are doubtful; see the notes after them.", "values": {"electronic_permittivity": 13.9, "refractive_index": 3.72, "principal_refractive_indices": [3.723, 3.723, 3.723], "birefringence": 0.0, "reflectance_below_the_gap": 0.332, "electronic_polarisability_Å3_per_formula_unit": 42.4, "electronic_permittivity_tensor": [[13.9, 0, 0], [0, 13.9, 0], [0, 0, 13.9]], "born_charges_e": [{"site": "Ba", "mean": 1.79, "tensor": [[1.79, -0.57, -0.57], [-0.57, 1.79, -0.57], [-0.57, -0.57, 1.79]]}, {"site": "O", "mean": -2.39, "tensor": [[-0.84, 0, 0], [0, -3.16, 0], [0, 0, -3.16]]}]}, "structure": {"cell": {"a": 6.029}, "sites": [["Ba", "4e", 0.2673, 0.2673, 0.2673], ["O", "3c", 0, 0.5, 0.5]], "relaxed_in": "r²SCAN+rVV10", "starting_structure": "a calculated one from the Alexandria database"}, "ground_state": {"method": "r²SCAN+rVV10", "program": "dft", "energy_above_hull_meV_per_atom": 123, "magnetic_order": "none"}, "notes_on_the_results": {"notes": ["Where the gap without exact exchange is narrow or closed, as it is here, HSE06's electronic permittivity can be far off.", "The remaining notes are on the crystal's structure and ground state.", "Another structure of this formula, one from Alexandria in space group R-3m, lies 79 meV per atom below the crystal.", "In r²SCAN+rVV10, a gap as narrow as this crystal's is often half the real one, or less."]}, "run_times": {"this_property": ["HSE06 single point (7 atoms, 54 k-points): 11 s on 16 vCPUs (AMD EPYC).", "HSE06 DFPT permittivity and Born charges with their ground state (7 atoms, 54 k-points, 288-point k-mesh for the field's response in a reduced basis, 2,880-point k-mesh for the sum of the electric susceptibility, 2×2×2 k-mesh for the exact exchange in that response): 7.4 min on 32 vCPUs (AMD EPYC).", "Together these used 4.0 vCPU-hours."]}}